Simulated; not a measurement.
{"formula": "Na3ZrF7", "space_group": "Cm", "property": "relaxed structure and formation energy", "method": {"name": "r²SCAN", "program": "dft", "known_error": "On oxides and halides in our tests, it missed measured formation enthalpies by 0.07 eV per atom and volumes by 1% on average. Its competing phases and elements may have used any of our builds. Put on one zero, their energies agreed within 0.13 meV per atom in nine of ten, but about one magnetic run in fifty ended in another state."}, "notes": ["A learned potential took the relaxation's first steps, and DFT finished it. No distortion of lower symmetry was looked for, except any that an order of spins or orbitals brings, so the crystal may be unstable against one.", "The hull is built from a list of measured and predicted phases of these elements, in the same method. Most of those were relaxed by a learned potential and then loosely by DFT, which in a few left the potential's cell as it was.", "In our tests the cohesive energies of 22 transition metals missed by 0.4 eV per atom on average, and a compound carries its elements' errors in proportion.", "A label such as Na1 counts that element's sites, in the structure's order.", "The formation energy is relative to bcc Na, ω-Zr (lower in r²SCAN than its usual form) and F₂ molecules.", "Our list of phases has no other structure of this formula, so none was compared.", "The relaxed crystal is itself among the listed phases, one from the Materials Project.", "The gap of a halide in r²SCAN is typically 25 to 35% too narrow, by our tests."], "structure": {"cell": {"a": 7.588, "b": 7.715, "c": 6.219, "beta": 124.17}, "sites": [["Na", "2a", 0, 0, 0], ["Na", "4b", 0.023, 0.2696, 0.5594], ["Zr", "2a", 0.4685, 0, 0.0207], ["F", "2a", 0.1378, 0, 0.7585], ["F", "2a", 0.3602, 0, 0.2634], ["F", "2a", 0.6623, 0, 0.8849], ["F", "4b", 0.1718, 0.324, 0.2991], ["F", "4b", 0.3905, 0.2318, 0.8189]], "relaxed_in": "r²SCAN", "before_relaxation": {"source": "a calculated one from the Materials Project", "space_group": "Cm", "cell": {"a": 7.618, "b": 7.562, "c": 6.258, "beta": 124.55}, "sites": [["Na", "2a", 0, 0, 0], ["Na", "4b", 0.0167, 0.2697, 0.5483], ["Zr", "2a", 0.4615, 0, 0.0089], ["F", "2a", 0.1302, 0, 0.753], ["F", "2a", 0.3593, 0, 0.2557], ["F", "2a", 0.6638, 0, 0.887], ["F", "4b", 0.1613, 0.3162, 0.2836], ["F", "4b", 0.3818, 0.2323, 0.7989]]}}, "values": {"formation_energy_eV_per_atom": -3.514, "energy_above_hull_meV_per_atom": 15, "cohesive_energy_eV_per_atom": 4.88, "band_gap_eV": 7.09, "gap_is_direct": true, "least_direct_gap_eV": 7.09, "density_g_per_cm3": 3.23, "volume_Å3_per_atom": 13.69, "magnetic_order": "none", "dimensions_of_bonding": 3, "is_polar": true, "nearest_neighbours_Å": {"Zr–F": 2.05, "Na–F": 2.24}, "neighbours": {"Na1": "7 F (5 at 2.24 to 2.28 and 2 at 2.95 Å)", "Na2": "7 F at 2.32 to 2.47 Å", "Zr": "7 F at 2.05 to 2.09 Å", "F1, F2, F3 and F5": "1 Zr at 2.07 to 2.09 Å and 3 Na at 2.24 to 2.44 Å", "F4": "1 Zr at 2.05 Å and 3 Na (1 at 2.32, 1 at 2.47 and 1 at 2.95 Å)"}, "shortest_distances_of_other_pairs_Å": {"Na–Zr": 3.48, "Na–Na": 3.52}, "lowest_mixture_of_other_formulas": [{"formula": "Na5Zr2F13", "space_group": "C2/m", "share_of_atoms": 0.909, "formation_energy_eV_per_atom": -3.587, "structure_is_from": "the Materials Project"}, {"formula": "NaF", "space_group": "Fm-3m", "share_of_atoms": 0.091, "formation_energy_eV_per_atom": -2.951, "structure_is_from": "the Materials Project"}], "energy_above_that_mixture_meV_per_atom": 15}, "notes_on_the_results": {"notes": ["Through its 7 F, each Na shares edges with 6 Na and 3 Zr, and corners with 2 Na and 1 Zr. Through its 7 F, Zr shares edges with 9 Na, and corners with 3 Na.", "No moments survive from a start with parallel spins.", "The band gap is direct, at the zone-boundary point k = (0, 0, 0.5). The conduction bands are as low at Γ, to within 0.01 eV. Here k is in the reciprocal axes of the conventional cell."]}, "run_times": {"relaxation_and_ground_state": ["The learned potential PET-MAD, first guess at the structure, which DFT may not use (11 atoms): 12 s on 4 vCPUs (AMD EPYC).", "r²SCAN single point, 2 runs (11 atoms): 17 s (294 k-points) and 22 s (60 k-points, spin-polarised) on 4 vCPUs (Intel Xeon).", "r²SCAN relaxation (11 atoms, 60 k-points, 7 steps): 28 s on 4 vCPUs (Intel Xeon).", "r²SCAN single point with band energies (11 atoms, 60 k-points, bands at 129 k-points): 12 s on 16 vCPUs (Intel Xeon).", "r²SCAN single point with band energies, 2 runs (11 atoms, 60 k-points): 12 s (bands at 15 k-points) and 18 s (bands at 30 k-points) on 4 vCPUs (Intel Xeon).", "Together these used 10 vCPU-minutes."]}}